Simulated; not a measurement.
{"formula": "KNaPrNbO5", "space_group": "P4/nmm", "property": "elastic stiffness", "method": {"name": "r²SCAN, from the stresses under strains of about 1% with the atoms relaxed, at 0 K", "program": "our DFT code", "known_error": "In our tests of r²SCAN on semiconductors and insulators without moments, the bulk modulus was typically 6% from the measured one (167 crystals), and the shear modulus 4%, mostly too high (57)."}, "notes": ["The constants are the independent ones, in Voigt's notation, with x along a and y in the plane of a and b.", "The first three moduli are a polycrystal's, as Hill's means of Reuss's and Voigt's bounds, and they give the sound speeds and the Debye temperature. The hydrostatic bulk modulus is a single crystal's, in the limit of zero pressure. The minimum conductivity is Cahill's estimate of what vibrations alone would carry in the same solid fully disordered, at high temperature, and isn't the crystal's.", "An elastically stable crystal can still have unstable vibrations.", "With 4f held in the core, any softening from those electrons' order or their response to a strain is left out. In our tests on 19 such crystals of trivalent lanthanides, eight of them elements, the bulk modulus was typically 4% from the measured one.", "The remaining notes are on the crystal's structure and ground state.", "Pr is calculated as trivalent, with its 4f electrons held in the core, so their moment and levels are left out. Its PAW file is pslibrary's, regenerated with an added f projector that was set by agreement with VASP.", "Pr's filled 4f level can really lie above the anions' bands, and narrow the gap greatly.", "The gap in r²SCAN is usually too narrow, unless a real 4f level lies inside it."], "structure": {"origin_choice": 2, "cell": {"a": 5.766, "c": 8.26}, "sites": [["K", "2a", 0.75, 0.25, 0], ["Na", "2c", 0.25, 0.25, 0.2411], ["Pr", "2b", 0.75, 0.25, 0.5], ["Nb", "2c", 0.25, 0.25, 0.7454], ["O", "2c", 0.25, 0.25, 0.9675], ["O", "8j", 0.0207, 0.0207, 0.6745]], "relaxed_in": "r²SCAN", "starting_structure": "a calculated one from the Materials Project"}, "values": {"bulk_modulus_GPa": 81.5, "shear_modulus_GPa": 39.4, "young_modulus_GPa": 102, "poisson_ratio": 0.29, "elastically_stable": true, "elastic_constants_GPa": {"C11": 185, "C12": 39.3, "C13": 46.8, "C33": 114, "C44": 31.5, "C66": 29.2}, "density_g_per_cm3": 4.55, "hydrostatic_bulk_modulus_GPa": 79.8, "bulk_modulus_bounds_GPa": [79.8, 83.2], "shear_modulus_bounds_GPa": [37.0, 41.8], "universal_anisotropy_index": 0.69, "bulk_over_shear_modulus": 2.07, "young_moduli_along_x_y_z_GPa": [163, 163, 94.1], "linear_compressibilities_along_x_y_z_per_TPa": [3.18, 3.18, 6.18], "longitudinal_sound_speed_km_per_s": 5.43, "transverse_sound_speed_km_per_s": 2.94, "mean_sound_speed_km_per_s": 3.28, "debye_temperature_K": 394, "minimum_lattice_thermal_conductivity_W_per_m_K": 1.0}, "ground_state": {"method": "r²SCAN", "program": "our DFT code", "energy_above_hull_meV_per_atom": 0, "magnetic_order_without_4f_moments": "none"}, "run_times": {"this_property": ["Our DFT code, r²SCAN relaxation in a fixed cell for the elastic constants, 5 runs (18 atoms, 64 k-points): from 14 s (1 step) to 87 s (6 steps) on 4 vCPUs (Intel Xeon), summing to 4.3 min."]}}